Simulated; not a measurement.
{"material": "LaPtGa", "space_group": "Pnma (62)", "method": "Plane-wave PAW DFT in our DFT code, on a perfect, fully ordered crystal, which may really be disordered, or stable only at another pressure or temperature. The main method, r²SCAN, relaxed it at 0 K within its space group, and searched its primitive cell for a lower electronic or magnetic state. Its Fermi surface is in r²SCAN, PBEsol, LAK (the meta-GGA of Lebeda, Aschebrock and Kümmel), HSE06 and r²SCAN with spin–orbit coupling, all from that structure and any moments, with no further search. Spin–orbit coupling is left out unless it's named. The interpolated bands were cut into sheets at a row of energies, for a thermal mean at 295 K, and Chambers's formula was summed over the electrons' semiclassical orbits on them, without magnetic breakdown. Except in any section on phonons, the scattering isn't calculated. Every state is assumed to have either the same mean free path λ or the same relaxation time, whose size then cancels from the weak-field Hall coefficient. In r²SCAN, PBEsol, LAK, HSE06 and r²SCAN with spin–orbit coupling the sheets are the program's coarser ones, since the run with the usual ones failed. The Hall tensors for assumed scattering in r²SCAN, PBEsol, LAK, HSE06 and r²SCAN with spin–orbit coupling, at 295 K, and any bands' parts of them, come instead from further runs, in which our own code summed the weak-field limit of Chambers's formula over the sheets' triangles, with no orbits. Those sheets were cut at the usual accuracy.", "definitions": "The Hall tensor R is that of E = (R B) × J, and is negative for electrons. Its mean is a third of its trace. The Hall density is 1/|eR|, from that mean, and counts the carriers only for a single round pocket. ρλ is the resistivity times an equal path, and its mean is that of the mean conductivity. The Hall mobility is the size of the mean R over the mean resistivity, so in an anisotropic metal it mixes directions. It's left out where the anisotropy is extreme, or puts it above the mobility for every choice of axes. The ballistic conductance is per area of the named plane. x lies along a, y in the plane of a and b, and z at right angles to both.", "tests": "Our tests, as shares of a Hall tensor's largest component (or of 0.5e-10 m³/C, if that is more), for assumed scattering: in the main method, finer meshes and sheets moved about 4,000 metals' tensors at 0 K by a median 0.3%, about one in 100 by over 10%, and the worst by 56%. Our own sum over the triangles stands in for the orbits where the usual sheets failed, where ρλ differs over tenfold between directions, or where the tensors at 0 and 295 K lie very far apart. In PBEsol, VASP with BoltzTraP2 repeated 131 cells of up to 8 atoms within a median 2.5% for equal paths and 5% for equal times, though a tenth were over about 20% off, and the worst 73%. The finer settings moved the mean transverse magnetoresistance at 100 T nm by a median 0.3% of itself and up to 20%, where it's over 0.001%. HSE06's k-mesh is twice as coarse as the others', and neither it nor the phonons' meshes were tested.", "lab_check": "Our Hall coefficients missed their lab check, which was fixed beforehand for equal paths. In 15 nonmagnetic compounds at room temperature, two of them silicides and none an aluminide, the main method's differed from the measured ones by a median 59%, with one sign wrong, and 5 of 14 elements' signs were wrong too. For equal times the compounds' differed by 57%, with no sign wrong. With the phonons' own scattering they differed by 39%, with no sign wrong, in the 14 that gave a value. Most of the measurements are of films or were read off figures, and three doubtful ones were left out. Other studies of three of our worst misses, which we looked for only afterwards, differ from those used by up to tenfold and lie nearer to ours, so these figures may overstate our errors up to twofold.", "series": ["Crystals in Pnma with 4 Ga, 4 Pt and 4 X in the primitive cell: Hall coefficients", "Crystals in Pnma with 4 La, 4 Pt and 4 X in the primitive cell: Hall coefficients"], "doubts": ["Some of these results are doubtful; see the notes after them."], "with_the_phonons'_scattering": "Its phonons weren't calculated, so its stability is unchecked too.", "Hall_coefficient_at_295_K_for_assumed_scattering_1e-10_m3_C": {"r²SCAN": {"equal_mean_free_paths": {"field along a": -0.813, "field along b": -2.54, "field along c": -1.72, "mean": -1.69}, "equal_relaxation_times": {"field along a": 3.74, "field along b": -2.35, "field along c": 3.25, "mean": 1.55}}, "PBEsol": {"equal_mean_free_paths": {"field along a": -0.788, "field along b": -1.62, "field along c": 0.03, "mean": -0.794}, "equal_relaxation_times": {"field along a": 2.69, "field along b": -1.54, "field along c": 3.63, "mean": 1.59}}, "LAK": {"equal_mean_free_paths": {"field along a": -0.344, "field along b": -3.77, "field along c": -2.02, "mean": -2.04}, "equal_relaxation_times": {"field along a": 5.02, "field along b": -2.92, "field along c": 3.43, "mean": 1.84}}, "HSE06": {"equal_mean_free_paths": {"field along a": 0.234, "field along b": -3.89, "field along c": -1.09, "mean": -1.58}, "equal_relaxation_times": {"field along a": 4.42, "field along b": -3.86, "field along c": 3.37, "mean": 1.31}}, "r²SCAN with spin–orbit coupling": {"equal_mean_free_paths": {"field along a": -2.03, "field along b": -0.914, "field along c": -0.43, "mean": -1.12}, "equal_relaxation_times": {"field along a": 5.87, "field along b": -1.21, "field along c": 5.41, "mean": 3.36}}}, "its_mean_for_equal_paths": {"sign": "All 5 methods with a value have it negative, though they share that assumption.", "range_across_methods_1e-10_m3_C": 1.25, "as_percent_of_their_mean_size": 86.0, "equal_times_give_the_opposite_sign_in": ["r²SCAN", "PBEsol", "LAK", "HSE06", "r²SCAN with spin–orbit coupling"]}, "by_band_in_r²SCAN_for_equal_paths": {"about": "The bands near the Fermi level, upwards in energy, but for those with next to no part. Two that a screw axis sticks together on a face of the zone count as one.", "bands": [{"percent_of_the_conductivity": 0.2, "part_of_the_mean_Hall_coefficient_1e-10_m3_C": 0.159}, {"percent_of_the_conductivity": 49.9, "part_of_the_mean_Hall_coefficient_1e-10_m3_C": 6.44}, {"percent_of_the_conductivity": 49.9, "part_of_the_mean_Hall_coefficient_1e-10_m3_C": -8.29}]}, "magnetoresistance": {"about": "The rise of the resistivity in a field, in % and to no finer than 0.001, for equal paths. It depends only on the field times the path. A mean is over fields and currents along x, y and z. These values have no lab check.", "transverse_mean": {"r²SCAN": {"100 T nm": 3.2, "1000 T nm": 73.0}, "PBEsol": {"100 T nm": 3.3, "1000 T nm": 70.0}, "LAK": {"100 T nm": 3.1, "1000 T nm": 74.0}, "HSE06": {"100 T nm": 3.1, "1000 T nm": 72.0}, "r²SCAN with spin–orbit coupling": {"100 T nm": 3.7, "1000 T nm": 78.0}}, "longitudinal_mean": {"r²SCAN": {"100 T nm": 1.9, "1000 T nm": 31.0}, "PBEsol": {"100 T nm": 1.8, "1000 T nm": 29.0}, "LAK": {"100 T nm": 1.9, "1000 T nm": 33.0}, "HSE06": {"100 T nm": 2.0, "1000 T nm": 33.0}, "r²SCAN with spin–orbit coupling": {"100 T nm": 1.4, "1000 T nm": 26.0}}, "in_r²SCAN_at_100_T_nm": {"field along x": {"current along x": 1.9, "current along y": 2.7, "current along z": 3.7}, "field along y": {"current along x": 3.2, "current along y": 1.6, "current along z": 3.2}, "field along z": {"current along x": 3.2, "current along y": 3.3, "current along z": 2.3}}}, "Fermi_surface": {"r²SCAN": {"rho_lambda_1e-16_ohm_m2": {"along a": 23.4, "along b": 19.8, "along c": 26.8, "mean": 23.0}, "mean_speed_1e5_m_s": 4.34, "ballistic_conductance_1e15_S_m2": {"(001)": 0.294, "(100)": 0.312, "(010)": 0.344, "(110)": 0.353, "(101)": 0.307, "(011)": 0.34, "(111)": 0.343}}, "PBEsol": {"rho_lambda_1e-16_ohm_m2": {"along a": 22.2, "along b": 18.9, "along c": 26.8, "mean": 22.2}, "mean_speed_1e5_m_s": 4.06, "ballistic_conductance_1e15_S_m2": {"(001)": 0.299, "(100)": 0.325, "(010)": 0.359, "(110)": 0.368, "(101)": 0.316, "(011)": 0.352, "(111)": 0.357}}, "LAK": {"rho_lambda_1e-16_ohm_m2": {"along a": 23.5, "along b": 20.4, "along c": 26.9, "mean": 23.3}, "mean_speed_1e5_m_s": 4.43, "ballistic_conductance_1e15_S_m2": {"(001)": 0.291, "(100)": 0.308, "(010)": 0.336, "(110)": 0.346, "(101)": 0.306, "(011)": 0.333, "(111)": 0.337}}, "HSE06": {"rho_lambda_1e-16_ohm_m2": {"along a": 23.5, "along b": 20.3, "along c": 27.5, "mean": 23.4}, "mean_speed_1e5_m_s": 5.0, "ballistic_conductance_1e15_S_m2": {"(001)": 0.288, "(100)": 0.307, "(010)": 0.339, "(110)": 0.346, "(101)": 0.304, "(011)": 0.333, "(111)": 0.336}}, "r²SCAN with spin–orbit coupling": {"rho_lambda_1e-16_ohm_m2": {"along a": 24.6, "along b": 22.2, "along c": 34.1, "mean": 26.1}, "mean_speed_1e5_m_s": 3.82, "ballistic_conductance_1e15_S_m2": {"(001)": 0.242, "(100)": 0.287, "(010)": 0.303, "(110)": 0.318, "(101)": 0.269, "(011)": 0.298, "(111)": 0.305}}}, "at_0_K": {"Hall_coefficient_1e-10_m3_C": {"r²SCAN": {"equal_mean_free_paths": {"field along a": -0.459, "field along b": -2.77, "field along c": -3.83, "mean": -2.35}, "equal_relaxation_times": {"field along a": 3.72, "field along b": -2.34, "field along c": 2.6, "mean": 1.33}}}, "largest_change_of_a_component_with_finer_meshes_and_sheets_in_r²SCAN": {"equal_mean_free_paths": {"1e-10_m3_C": 0.012, "percent_of_the_largest_component": 0.3}, "equal_relaxation_times": {"1e-10_m3_C": 0.011, "percent_of_the_largest_component": 0.3}}}, "copper_calculated_likewise": {"Hall_coefficient_at_295_K_1e-10_m3_C": {"with_the_phonons'_scattering": {"r²SCAN": -0.399, "PBEsol": -0.389, "RPBE": -0.477}, "equal_mean_free_paths": {"r²SCAN": -0.357, "PBEsol": -0.358, "LAK": -0.35, "HSE06": -0.375}, "equal_relaxation_times": {"r²SCAN": -0.452, "PBEsol": -0.453, "LAK": -0.444, "HSE06": -0.472}}, "transverse_magnetoresistance_at_100_T_nm_percent": {"r²SCAN": 0.027, "PBEsol": 0.027, "LAK": 0.027, "HSE06": 0.028}}, "structure_in_r²SCAN": {"conventional_cell": {"lengths_A": [7.2856, 4.5519, 7.8132], "angles_deg": [90.0, 90.0, 90.0]}, "primitive_vectors_A": [[7.2856, 0.0, 0.0], [0.0, 4.5519, 0.0], [0.0, 0.0, 7.8132]], "fractional_sites": [["La", 0.0249, 0.25, 0.1945], ["La", 0.4751, 0.75, 0.6945], ["La", 0.9751, 0.75, 0.8055], ["La", 0.5249, 0.25, 0.3055], ["Pt", 0.2854, 0.25, 0.9002], ["Pt", 0.2146, 0.75, 0.4002], ["Pt", 0.7146, 0.75, 0.0998], ["Pt", 0.7854, 0.25, 0.5998], ["Ga", 0.1624, 0.25, 0.575], ["Ga", 0.3376, 0.75, 0.075], ["Ga", 0.8376, 0.75, 0.425], ["Ga", 0.6624, 0.25, 0.925]]}, "notes_on_the_results": {"doubts": ["In HSE06 the program warned of a possible lower state, with a gap or unpaired spins, though true metals can get that warning too. None was searched for.", "The mean Hall coefficient's sign depends on the scattering: r²SCAN's for equal paths is the opposite of that for equal times, and so may be wrong.", "In r²SCAN its bands' parts of the mean Hall coefficient for equal paths nearly cancel, so unequal scattering could change even its sign."]}, "run_times": ["r²SCAN relaxation of the crystal, with a search for lower electronic states, in our DFT code (12 atoms): 259 s on 32 vCPUs (AMD EPYC).", "r²SCAN Fermi sheets at 295 K, with their orbits in a magnetic field, in our DFT code, in which at least one calculation stopped for want of memory: 320 s on 16 vCPUs (Intel Xeon).", "r²SCAN Fermi sheets at 295 K, with their orbits in a magnetic field, in our DFT code (12 atoms): 492 s on 16 vCPUs (Intel Xeon).", "r²SCAN Fermi sheets at 0 K, with their orbits in a magnetic field, in our DFT code, 2 runs (12 atoms): 52 to 112 s each on 16 vCPUs (AMD EPYC).", "PBEsol Fermi sheets at 295 K, with their orbits in a magnetic field, in our DFT code, in which at least one calculation stopped for want of memory: 180 s on 16 vCPUs (Intel Xeon).", "PBEsol Fermi sheets at 295 K, with their orbits in a magnetic field, in our DFT code (12 atoms): 265 s on 16 vCPUs (Intel Xeon).", "LAK Fermi sheets at 295 K, with their orbits in a magnetic field, in our DFT code, in which at least one calculation stopped for want of memory: 256 s on 16 vCPUs (Intel Xeon).", "LAK Fermi sheets at 295 K, with their orbits in a magnetic field, in our DFT code (12 atoms): 100 s on 16 vCPUs (AMD EPYC).", "HSE06 Fermi sheets at 295 K, with their orbits in a magnetic field, in our DFT code, in which at least one calculation stopped for want of memory: 215 s on 16 vCPUs (Intel Xeon).", "HSE06 Fermi sheets at 295 K, with their orbits in a magnetic field, in our DFT code (12 atoms): 258 s on 16 vCPUs (Intel Xeon).", "r²SCAN with spin–orbit coupling Fermi sheets at 295 K, with their orbits in a magnetic field, in our DFT code, in which at least one calculation stopped for want of memory: 601 s on 16 vCPUs (Intel Xeon).", "r²SCAN with spin–orbit coupling Fermi sheets at 295 K, with their orbits in a magnetic field, in our DFT code (12 atoms): 310 s on 16 vCPUs (Intel Xeon).", "r²SCAN Fermi sheets at 295 K, for the sum over their triangles, in our DFT code (12 atoms): 1,070 s on 16 vCPUs (Intel Xeon).", "PBEsol Fermi sheets at 295 K, for the sum over their triangles, in our DFT code (12 atoms): 660 s on 16 vCPUs (AMD EPYC).", "LAK Fermi sheets at 295 K, for the sum over their triangles, in our DFT code (12 atoms): 608 s on 16 vCPUs (AMD EPYC).", "HSE06 Fermi sheets at 295 K, for the sum over their triangles, in our DFT code (12 atoms): 760 s on 16 vCPUs (AMD EPYC).", "r²SCAN with spin–orbit coupling Fermi sheets at 295 K, for the sum over their triangles, in our DFT code (12 atoms): 1,153 s on 16 vCPUs (AMD EPYC)."]}